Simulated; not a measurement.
{"formula": "MgMnRh2C", "space_group": "P4/mmm", "property": "relaxed structure and formation energy", "method": {"name": "r²SCAN", "program": "dft", "known_error": "On magnetic metals in our tests, it missed measured formation enthalpies by 0.08 eV per atom and volumes by 2% on average. Its competing phases and elements may have used any of our builds. Put on one zero, their energies agreed within 0.13 meV per atom in nine of ten, but about one magnetic run in fifty ended in another state."}, "notes": ["A learned potential took the relaxation's first steps, and DFT finished it. No distortion of lower symmetry was looked for, except any that an order of spins or orbitals brings, so the crystal may be unstable against one.", "The hull is built from a list of measured and predicted phases of these elements, in the same method. Most of those were relaxed by a learned potential and then loosely by DFT, which in a few left the potential's cell as it was.", "In our tests the cohesive energies of 22 transition metals missed by 0.4 eV per atom on average, and a compound carries its elements' errors in proportion.", "The states at the Fermi level are averaged over about 0.1 eV.", "Our list of phases has no other structure of this formula, so none was compared.", "r²SCAN can give a metal moments that are too large, or that the real one lacks, and can choose the wrong order."], "values": {"formation_energy_eV_per_atom": -0.295, "energy_above_hull_meV_per_atom": 80, "cohesive_energy_eV_per_atom": 4.98, "band_gap_eV": 0.0, "states_at_fermi_level_per_eV_per_atom": 0.44, "unenhanced_sommerfeld_coefficient_mJ_per_K2_per_mol_of_atoms": 1.03, "density_g_per_cm3": 7.56, "volume_Å3_per_atom": 13.05, "magnetic_order": "antiferromagnetic", "kind_of_order_is_decided_in_this_method": true, "net_moment_μB_per_formula_unit": 0.0, "dimensions_of_bonding": 3, "is_polar": false, "nearest_neighbours_Å": {"Mn–C": 1.98, "Rh–C": 2.03, "Mg–Rh": 2.83}, "neighbours": {"Mg": "8 Rh at 2.83 Å and 4 Mn at 2.87 Å [cuboctahedron]", "Mn": "2 C at 1.98 Å (180° apart), 8 Rh at 2.83 Å and 4 Mg at 2.87 Å", "Rh": "2 C at 2.03 Å (180° apart), 4 Mg at 2.83 Å, 4 Mn at 2.83 Å and 4 Rh at 2.87 Å", "C": "2 Mn at 1.98 Å and 4 Rh at 2.03 Å [CMn₂Rh₄ octahedron]"}, "shortest_distances_of_other_pairs_Å": {"Mg–Mg": 3.95, "Mn–Mn": 3.95}, "lowest_mixture_of_other_formulas": [{"formula": "MgMnRh2", "space_group": "Fm-3m", "share_of_atoms": 0.8, "formation_energy_eV_per_atom": -0.469, "structure_is_from": "the Materials Project"}, {"formula": "C", "share_of_atoms": 0.2}], "energy_above_that_mixture_meV_per_atom": 80}, "structure": {"cell": {"a": 4.063, "c": 3.951}, "sites": [["Mg", "1a", 0, 0, 0], ["Mn", "1c", 0.5, 0.5, 0], ["Rh", "2e", 0, 0.5, 0.5], ["C", "1d", 0.5, 0.5, 0.5]], "relaxed_in": "r²SCAN", "before_relaxation": {"source": "a calculated one from the Alexandria database", "space_group": "P4/mmm", "cell": {"a": 4.113, "c": 3.901}, "sites": [["Mg", "1a", 0, 0, 0], ["Mn", "1c", 0.5, 0.5, 0], ["Rh", "2e", 0, 0.5, 0.5], ["C", "1d", 0.5, 0.5, 0.5]]}}, "notes_on_the_results": {"notes": ["The formation energy is relative to hcp Mg, antiferromagnetic δ-Mn (lower in r²SCAN than its usual form), fcc Rh and graphite."]}, "run_times": {"relaxation_and_ground_state": ["The learned potential PET-OMat, first guess at the structure, which DFT may not use (5 atoms): 6 s on 4 vCPUs (AMD EPYC).", "r²SCAN single point, 9 runs (spin-polarised): from 9 s (5 atoms, 128 k-points) to 34 s (10 atoms, 648 k-points) on 4 vCPUs (Intel Xeon), summing to 2.8 min.", "r²SCAN relaxation (5 atoms, 588 k-points, spin-polarised, 6 steps): 25 s on 4 vCPUs (Intel Xeon).", "r²SCAN relaxation, 3 runs (10 atoms, spin-polarised): from 11 s (294 k-points, 5 steps) to 20 s (648 k-points, 4 steps) on 16 vCPUs (Intel Xeon), summing to 43 s.", "r²SCAN single point with band energies (10 atoms, 648 k-points, bands at 165 k-points, spin-polarised): 8 s on 16 vCPUs (AMD EPYC).", "Together these used 27 vCPU-minutes."]}}